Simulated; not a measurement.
{"formula": "Ag2Al2TeSe3", "space_group": "C2", "property": "lattice thermal conductivity", "of": {"temperature_K": 300}, "method": {"name": "the phonons' Boltzmann equation with three-phonon, four-phonon and isotope scattering, and wave-like tunnelling between branches, on forces from r²SCAN+rVV10", "program": "The DFT code, phono3py 4.13 and FourPhonon 1.3, with our own scripts for the force constants", "known_error": "In our test of r²SCAN near 300 K on 7 crystals with such strongly damped phonons, it was typically a factor of 1.4 from the measured value, and mostly too low."}, "notes": ["Te and Se are ordered here on sites with like surroundings, over which a real sample may mix them at random. The conductivity is the ordered model's. Scattering by disorder is left out, so the disordered alloy's may be several times lower, above all where it mixes unlike masses.", "The conductivity is a mean over directions, for the perfect lattice as it is at 0 K, whether or not that survives to this temperature.", "The force constants were fitted to the forces in 178 randomly displaced supercells, with Born charges found by perturbation theory with r²SCAN.", "The strongest bonds set the cubic forces' share, which says little of a loosely held atom.", "The carriers' medians are weighted by the heat that each mode carries, and that of the free path needn't be the product of the other two. These medians follow whichever modes still carry the heat, so more scattering can raise them.", "Branches are counted from the lowest at each wavevector.", "The phonons' mesh has 1,430 wavevectors, and a listed mode's share of the heat is that of all its equivalent wavevectors together. The modes nearest Γ also stand for the longer waves that the mesh misses, so their shares, and those of the lowest frequencies, depend on the mesh. The four-phonon rates are sampled at random, so the lifetime and share of a mode that is scattered mostly that way can be far off.", "Tunnelling between branches is in the conductivity, and is left out of the shares of the heat and of the medians.", "The grains' walls are taken to scatter every phonon. The values by axis within one grain have the bulk crystal's tunnelling.", "An element's sites are numbered in the order in which the structure lists them.", "Wavevectors q are in the reciprocal axes of the conventional cell.", "The values leave out spin–orbit coupling.", "The remaining notes are on the crystal's structure and ground state.", "r²SCAN+rVV10 puts Cu's and Ag's filled d levels too high, so such a compound's gap is typically 0.6 to 1.1 eV too narrow, and can close."], "caution": "Some of these results are doubtful; see the notes after them.", "structure": {"cell": {"a": 12.573, "b": 6.013, "c": 6.137, "beta": 117.71}, "sites": [["Ag", "4c", 0.133, 0, 0.873], ["Al", "4c", 0.129, 0.5251, 0.3892], ["Te", "2a", 0, 0.2886, 0], ["Se", "2b", 0, 0.7369, 0.5], ["Se", "4c", 0.2495, 0.2697, 0.7107]], "relaxed_in": "r²SCAN+rVV10", "starting_structure": "a calculated one from the Open Quantum Materials Database"}, "values": {"conductivity_W_per_m_K": 0.71, "conductivity_by_axis_W_per_m_K": {"a": 0.68, "b": 0.72, "c": 0.79}, "principal_conductivities_W_per_m_K": [0.62, 0.72, 0.79], "isotopically_pure_conductivity_W_per_m_K": 0.71, "conductivity_in_100_nm_grains_W_per_m_K": 0.6, "conductivity_by_axis_within_one_100_nm_grain_W_per_m_K": {"a": 0.57, "b": 0.6, "c": 0.64}, "frequency_below_which_heat_is_carried_in_100_nm_grains_cm-1": {"50%": 38, "90%": 131}, "percent_of_heat_by_the_lowest_three_branches_in_100_nm_grains": 46, "lattice_thermal_diffusivity_mm2_per_s": 0.47, "isochoric_heat_capacity_MJ_per_m3_K": 1.5, "heat_carriers": {"median_free_path_nm": 6.5, "median_speed_km_per_s": 1.4, "median_lifetime_ps": 5.1, "percent_of_heat_capacity_that_carries_half_the_heat": 1.2}, "frequency_below_which_heat_is_carried_cm-1": {"50%": 32, "90%": 112}, "percent_of_heat_by_frequency_cm-1": {"0 to 20": 33, "20 to 40": 29, "40 to 60": 17, "60 to 80": 4, "80 to 100": 4, "100 to 120": 5, "120 to 140": 2, "140 to 160": 1, "160 to 180": 0, "180 to 200": 1, "over 200": 4}, "percent_of_heat_by_branch": {"1": 22, "2": 21, "3": 11, "4": 7, "5": 14, "6": 4, "7 to 24": 20}, "modes_that_carry_the_most_heat": [{"branch": 1, "at": "q = (0, 0, 1/11)", "equivalent_wavevectors": 2, "frequency_cm-1": 9, "speed_km_per_s": 1.9, "lifetime_ps": 80, "percent_of_heat": 2.8}, {"branch": 2, "at": "q = (0, 1/13, 0)", "equivalent_wavevectors": 2, "frequency_cm-1": 9, "speed_km_per_s": 1.9, "lifetime_ps": 99, "percent_of_heat": 2.5}, {"branch": 3, "at": "q = (0, 1/13, 0)", "equivalent_wavevectors": 2, "frequency_cm-1": 17, "speed_km_per_s": 3.8, "lifetime_ps": 25, "percent_of_heat": 2.5}, {"branch": 2, "at": "q = (1/5, 0, −1/11)", "equivalent_wavevectors": 2, "frequency_cm-1": 13, "speed_km_per_s": 2.1, "lifetime_ps": 58, "percent_of_heat": 2.5}, {"branch": 2, "at": "q = (0, 1/13, 1/11)", "equivalent_wavevectors": 4, "frequency_cm-1": 13, "speed_km_per_s": 2.0, "lifetime_ps": 39, "percent_of_heat": 2.4}, {"branch": 1, "at": "q = (1/5, 1/13, 0)", "equivalent_wavevectors": 4, "frequency_cm-1": 10, "speed_km_per_s": 1.5, "lifetime_ps": 55, "percent_of_heat": 1.8}, {"branch": 1, "at": "q = (1/5, 0, −1/11)", "equivalent_wavevectors": 2, "frequency_cm-1": 9, "speed_km_per_s": 1.6, "lifetime_ps": 67, "percent_of_heat": 1.6}, {"branch": 1, "at": "q = (0, 1/13, 1/11)", "equivalent_wavevectors": 4, "frequency_cm-1": 11, "speed_km_per_s": 1.6, "lifetime_ps": 43, "percent_of_heat": 1.6}], "heat_capacity_weighted_anharmonic_linewidth_percent_of_frequency": 4.7, "cubic_forces_at_classical_thermal_displacements_percent_of_harmonic": 21, "four_phonon_percent_of_heat_carrying_phonons_scattering": 28, "tunnelling_percent_of_conductivity": 17}, "ground_state": {"method": "r²SCAN+rVV10", "program": "dft", "energy_above_hull_meV_per_atom": 29, "magnetic_order": "none"}, "notes_on_the_results": {"notes": ["The direction of the lowest principal value lies 8° from the normal to b and c.", "The conductivity would be 38% higher without four-phonon scattering, and 1% lower in the relaxation-time approximation.", "Our own correction for the longest sound waves, which phono3py's mesh samples poorly, gives 10% of the conductivity.", "Tunnelling isn't calculated again for the mean values without four-phonon scattering, with one isotope of each element and in grains, but is held at 0.12 W/(m K).", "By the fitted force constants, the lowest optical mode at Γ is 23 cm⁻¹, with 63% of its kinetic energy on Ag, 21% on Se (12% on Se2) and 14% on Te; and the lowest mode of the waves that double the cell, at the zone-boundary point q = (1, 0, 0), is 23 cm⁻¹, with 66% of its kinetic energy on Ag, 22% on Se (18% on Se2) and 12% on Te. Under 40 cm⁻¹ the fit can be off by tens of cm⁻¹, and can hide a weak instability.", "At 300 K its phonons are strongly damped. Heat then also shifts their frequencies, which is left out, and can change the value by a third or more.", "A separate calculation of its harmonic spectrum, by frozen waves, found no imaginary mode at its own wavevectors."]}, "run_times": {"this_property": ["Drawing of randomly displaced supercells: 1 s on 4 vCPUs (Intel Xeon).", "r²SCAN+rVV10 single point, 144 runs: from 9 s (32 atoms, 2×2×2 k-mesh) to 42 s (40 atoms, 2×2×2 k-mesh) on 16 vCPUs, summing to 37 min.", "r²SCAN+rVV10 single point, 38 runs (24 atoms): from 17 s (9 k-points) to 26 s (12 k-points) on 4 vCPUs (AMD EPYC), summing to 14 min.", "r²SCAN DFPT permittivity and Born charges with their ground state (8 atoms, 75 k-points, 7×7×7 k-mesh for the density and further k-points of its own for the field's response): 63 s on 16 vCPUs (AMD EPYC).", "phono3py and FourPhonon, phonon Boltzmann transport with three-phonon scattering and randomly sampled four-phonon processes, after a fit of force constants to given forces (8 atoms, 1,430 three-phonon q-points): 6.1 min on 16 vCPUs (AMD EPYC).", "Together these used 13 vCPU-hours."]}}